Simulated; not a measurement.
{"formula": "C9H6CoN6O2", "space_group": "C2/m", "property": "one free layer's structure and bands, and the energy to peel it off the crystal", "method": {"name": "r²SCAN+rVV10, with HSE06 for the gap that is marked so", "program": "dft", "known_error": "Layers with moments or a Hubbard U are all but untested against measurement, and in our tests of r²SCAN+rVV10 on others its exfoliation energies lay within the wide scatter of measurements for three crystals and 35% under the one measurement for a fourth, the gaps of 11 monolayers were on average a fifth narrower than tunnelling spectra give on a substrate (which itself narrows them), and the ionisation energies of three dichalcogenides were within 0.15 eV of the usual values on a substrate, so that with the narrow gaps their affinities came out 0.4 to 0.6 eV too large, while wide-gap BN's ionisation energy was 1.5 eV too small. Those tests were all without HSE06."}, "notes": ["The layer's values leave out spin–orbit coupling.", "The free layer keeps the order of spins that it has within the crystal, and no other was tried.", "The shortest contact between the crystal's layers is N–H.", "The layer was relaxed with about 14 Å of vacuum between its images, keeping its symmetry, and wasn't tested for distortions or unstable vibrations. Its cell is converged to about 0.3% by its stress, with any steps made between relaxations in fixed cells.", "The space group and the ground state are the bulk crystal's, as are the sizes of the errors in the later notes, though their warnings about the method hold for the layer too.", "The remaining notes are on the crystal's structure and ground state.", "r²SCAN makes azides too stable beside N₂. So an azide can seem stable though the real one would release energy by giving off N₂.", "Without a U, the gap in r²SCAN+rVV10 of a compound with moments on an open d shell can be several times too narrow.", "r²SCAN+rVV10 can choose the wrong magnetic order, or give one to a crystal that really has none."], "caution": "Some of these results are doubtful; see the notes after them.", "structure": {"free_layer": {"layer_group_in_its_standard_setting": "p2_1/m11", "cell": {"a": 6.979, "b": 11.274, "gamma": 90.0}, "columns": ["element", "x", "y", "height_Å", "moment_within_its_sphere_μB"], "atoms": [["Co", 0.0, 0.0, 0.0, 2.51], ["Co", 0.5, 0.0, 0.0, 2.51], ["C", 0.077, 0.5013, -1.661, 0.0], ["C", 0.423, 0.5013, -1.661, 0.0], ["C", 0.078, 0.6242, -1.656, 0.0], ["C", 0.422, 0.6242, -1.656, 0.0], ["C", 0.25, 0.4397, -1.624, 0.0], ["C", 0.25, 0.687, -1.616, 0.01], ["C", 0.25, 0.819, -1.392, 0.0], ["C", 0.0956, 0.2417, -1.299, 0.0], ["C", 0.4044, 0.2417, -1.299, 0.0], ["C", 0.5956, 0.7583, 1.299, 0.0], ["C", 0.9044, 0.7583, 1.299, 0.0], ["C", 0.75, 0.181, 1.392, 0.0], ["C", 0.75, 0.313, 1.616, 0.01], ["C", 0.75, 0.5603, 1.624, 0.0], ["C", 0.578, 0.3758, 1.656, 0.0], ["C", 0.922, 0.3758, 1.656, 0.0], ["C", 0.577, 0.4987, 1.661, 0.0], ["C", 0.923, 0.4987, 1.661, 0.0], ["O", 0.0886, 0.8674, -1.268, 0.04], ["O", 0.4114, 0.8674, -1.268, 0.04], ["O", 0.5886, 0.1326, 1.268, 0.04], ["O", 0.9114, 0.1326, 1.268, 0.04], ["N", 0.75, 0.1341, -3.124, 0.06], ["N", 0.75, 0.0808, -2.144, 0.0], ["N", 0.25, 0.3143, -1.477, 0.0], ["N", 0.75, 0.0275, -1.098, 0.03], ["N", 0.1519, 0.134, -1.031, 0.02], ["N", 0.3481, 0.134, -1.031, 0.02], ["N", 0.6519, 0.866, 1.031, 0.02], ["N", 0.8481, 0.866, 1.031, 0.02], ["N", 0.25, 0.9725, 1.098, 0.03], ["N", 0.75, 0.6857, 1.477, 0.0], ["N", 0.25, 0.9193, 2.144, 0.0], ["N", 0.25, 0.8659, 3.124, 0.06], ["H", 0.558, 0.4543, -1.666, 0.0], ["H", 0.942, 0.4543, -1.666, 0.0], ["H", 0.5549, 0.6739, -1.658, 0.0], ["H", 0.9451, 0.6739, -1.658, 0.0], ["H", 0.5512, 0.2696, -1.365, 0.0], ["H", 0.9488, 0.2696, -1.365, 0.0], ["H", 0.0512, 0.7304, 1.365, 0.0], ["H", 0.4488, 0.7304, 1.365, 0.0], ["H", 0.0549, 0.3261, 1.658, 0.0], ["H", 0.4451, 0.3261, 1.658, 0.0], ["H", 0.058, 0.5457, 1.666, 0.0], ["H", 0.442, 0.5457, 1.666, 0.0]], "relaxed_in": "r²SCAN+rVV10"}, "bulk_crystal": {"cell": {"a": 14.228, "b": 7.04, "c": 11.25, "beta": 117.32}, "sites": [["Co", "4e", 0.25, 0.25, 0], ["C", "4i", 0.1247, 0, 0.3659], ["C", "4i", 0.1312, 0, 0.6169], ["C", "4i", 0.1443, 0, 0.7567], ["C", "8j", 0.1238, 0.1719, 0.4267], ["C", "8j", 0.1272, 0.1705, 0.5517], ["C", "8j", 0.1454, 0.1535, 0.1788], ["O", "8j", 0.151, 0.1596, 0.811], ["N", "4i", 0.1324, 0, 0.244], ["N", "4i", 0.3393, 0, 0.0259], ["N", "4i", 0.4301, 0, 0.1082], ["N", "4i", 0.4827, 0, 0.8114], ["N", "8j", 0.1646, 0.0976, 0.0814], ["H", "8j", 0.12, 0.3055, 0.3773], ["H", "8j", 0.1272, 0.3027, 0.6012], ["H", "8j", 0.1389, 0.2993, 0.2028]], "relaxed_in": "r²SCAN+rVV10", "starting_structure": "a measured one from the Crystallography Open Database"}}, "values": {"exfoliation_energy_meV_per_Å2": 22.0, "exfoliation_energy_meV_per_atom": 36, "layer_band_gap_eV": 1.46, "layer_gap_is_direct": true, "layer_valence_top_at": "Γ", "layer_conduction_bottom_at": "Γ", "layer_band_gap_hse06_eV": 2.69, "layer_ionisation_energy_eV": 5.09, "layer_electron_affinity_eV": 3.63, "layer_magnetic_order": "ferromagnetic", "layer_net_moment_μB_per_formula_unit": 3.0, "layer_thickness_between_outermost_nuclei_Å": 6.25, "layer_strain_when_freed_percent": {"least": -0.9, "greatest": 0.2}, "layer_spacing_in_the_crystal_Å": 6.32, "shortest_contact_between_layers_Å": 2.18}, "ground_state": {"method": "r²SCAN+rVV10", "program": "dft", "energy_above_hull_meV_per_atom": 270, "magnetic_order": "ferromagnetic", "kind_of_order_is_decided_in_this_method": false}, "notes_on_the_results": {"notes": ["The layer changes its shape when it's freed, with atoms moving by up to 1.9 Å.", "Where the edges lie is less sure than the gap, since other valleys may come close.", "In HSE06, by the DFT code, at the same positions and without spin–orbit coupling, the layer's gap is 2.69 eV. The crystal's gap in HSE06 is 3.12 eV.", "The remaining notes are on the crystal's structure and ground state.", "The magnetic order is undecided, since the lowest states are too close to rank with confidence."]}, "run_times": {"this_property": ["r²SCAN+rVV10 single point, 15 runs (48 atoms, spin-polarised): from 23 s to 46 s (both of those: 40 k-points) on 16 vCPUs (AMD EPYC), summing to 8.7 min.", "r²SCAN+rVV10 relaxation in a fixed cell, 7 runs (48 atoms, spin-polarised): from 50 s (40 k-points, 8 steps) to 97 s (8 k-points, cell with vacuum, 14 steps) on 16 vCPUs (AMD EPYC), summing to 8.9 min.", "r²SCAN+rVV10 single point with band energies, 2 runs (48 atoms, 8 k-points, spin-polarised, cell with vacuum): 66 s (bands at 29 k-points) and 74 s (bands at 24 k-points) on 16 vCPUs (AMD EPYC).", "HSE06 single point with band energies (48 atoms, 4 k-points, bands at 3 k-points, spin-polarised, cell with vacuum): 97 s on 32 vCPUs (AMD EPYC).", "HSE06 single point with band energies (48 atoms, 15 k-points, bands at 2 k-points, spin-polarised): 83 s on 16 vCPUs (AMD EPYC).", "Together these used 6.5 vCPU-hours."]}}